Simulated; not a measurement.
{"material": "TiC on GaN(0001)", "family": "contacts to nitride semiconductors", "design": {"semiconductor": "GaN", "face": "(0001)", "contact": "TiC"}, "name": "TiC on GaN(0001)", "semiconductor": "GaN", "semiconductor_face": "(0001)", "contact": "TiC", "contact_structure": "rock salt", "contact_space_group": "Fm-3m", "spin": "none, so any magnetic order is left out", "terminating_element": null, "segregated_element": null, "method": "Periodic cells of alternating semiconductor and contact, each with two interfaces and its own orientation of the contact, which takes the strain. The learned potential PET-MAD chose each cell's endings and arrangement. Our DFT code then relaxed all but the semiconductor's middle in r²SCAN (PAW, 480 eV). A barrier joins r²SCAN's Fermi level to the bulk's HSE06 band edges through the electrostatic potential in that middle, with spin–orbit coupling in the valence edge. It is the named face's, and the interface energy is the mean of that face's and the opposite one's. The interface energy is against the bulk semiconductor and the strained contact, whose strain energy is the learned potential's, at the chemical potentials given, which are in the middle of any range that is left free, and against the pure element for any added atoms. That with no reservoir has each cell at the potentials that favour it least, of those that the two crystals allow. A relaxation has settled once its forces are under 0.12 eV/Å and the next step promises under 0.03 eV, or once they are under 0.35 eV/Å and two steps have gained under 0.03 eV.", "check_against_measurements": {"summary": "This method failed its comparison with measurements on such contacts. Against published electron barriers of 13 contacts on GaN and AlN, it was 1.16 eV off (root mean square), though studies of n-type and p-type layers differ by more than that among themselves. Within one study, the difference between two contacts was 1.00 eV off, which is worse than the 0.42 eV of predicting none. AlGaN₂, BN, most compounds and interface energies are unchecked. That comparison came before the search was made to favour stoichiometric faces, and a rerun of most of its cases was still worse than predicting none. The calculated gaps of GaN and AlN are 3.15 and 5.61 eV, against a measured 3.43 (Liu et al., MRS Proceedings) and 6.02 (Physical Review B 82, 075208, 2010). So these values are this method's, and aren't known to be a real contact's.", "properties": {}}, "notes": ["on this polar face the barrier is rough, as the potential's slope in the semiconductor's middle is followed in a straight line to the face", "every interface is clean and at 0 K; the search lets the outer 3 to 4 Å of each crystal mix, which for a reactive metal can take up most or all of the contact, as that may be only 11 Å thick", "the search is short and can miss the lowest arrangement, and the barriers have no image lowering or band bending", "the k-mesh is shifted to leave out the zone's centre, so states at a band's very edge aren't sampled; a negative barrier means that the Fermi level lies in the band, and its size is rough", "VASP supplied the band edges' small steps from the k-mesh to the true extrema, and the spin–orbit shift", "in choosing the cells, any more or less N than a stoichiometric face has was priced at whichever end of the semiconductor's range of chemical potentials favours it least", "the search could add or remove outer atoms, so the element that meets the contact needn't be the one that usually ends this face"], "caution": "Some of these results are doubtful; see the notes after them.", "electron_barrier_eV": 1.32, "hole_barrier_eV": 1.84, "hse06_band_gap_eV": 3.15, "interface_energy_J_per_m2": -1.43, "interface_energy_with_no_reservoir_J_per_m2": 0.95, "values_are": "means over the cells", "cells_without_a_result": 0, "barrier_standard_error_eV": 0.27, "barrier_standard_error_is": "from the 0.27 eV by which such a contact's cells usually scatter", "chemical_potentials_against_the_elements_eV": {"Ga": -0.65, "N": -0.65, "Ti": -1.04, "C": -1.04}, "cells": [{"contact_face": "(111)", "contact_strains_percent": [4.2, 4.2], "area_angstrom2": 26.4, "formula": "C14Ga23N27Ti19", "electron_barrier_eV": 1.32, "hole_barrier_eV": 1.84, "interface_energy_J_per_m2": -1.43, "rough_electron_barrier_at_the_opposite_face_eV": 0.04, "k_mesh": [6, 6, 1], "largest_force_eV_per_angstrom": 0.069, "relaxation_settled": true, "thickest_mixed_layer_angstrom": 0.4, "contact_atoms": 33, "contact_atoms_over_3.6_angstrom_from_the_semiconductors": 18, "structure_from_the_learned_potential": {"lattice_angstrom": [[0.0, 5.523, 0.0], [-4.783, -2.761, 0.0], [-0.018, -1.844, 35.914]], "species": ["Ti", "Ti", "Ti", "C", "C", "C", "Ti", "Ti", "Ti", "N", "N", "N", "Ti", "Ga", "Ga", "N", "N", "N", "Ga", "Ga", "Ga", "N", "N", "N", "Ga", "Ga", "Ga", "N", "N", "N", "Ga", "Ga", "Ga", "N", "N", "N", "Ga", "Ga", "Ga", "N", "N", "N", "Ga", "Ga", "Ga", "N", "N", "N", "Ga", "Ga", "Ga", "N", "N", "N", "Ga", "Ga", "Ga", "N", "N", "N", "Ti", "Ti", "Ti", "C", "C", "Ti", "Ti", "Ti", "C", "C", "C", "Ti", "Ti", "Ti", "C", "C", "C", "Ti", "Ti", "Ti", "C", "C", "C"], "cartesian_positions_angstrom": [[-4.771, -0.923, -15.094], [-3.175, 1.836, -15.088], [-1.585, 4.597, -15.088], [-3.173, 3.675, -13.654], [-1.586, 0.914, -13.654], [-4.771, 0.92, -13.654], [-3.187, -0.01, -12.736], [-4.771, -2.754, -12.737], [-1.572, 2.751, -12.736], [-3.174, 0.006, -10.689], [-1.597, 2.768, -10.687], [-4.777, 2.749, -10.689], [-4.776, -0.92, -10.086], [-1.589, -0.92, -10.039], [-3.182, 1.841, -10.038], [-4.779, -0.919, -8.138], [-3.185, 1.842, -8.115], [-1.591, 4.603, -8.115], [-4.78, 2.747, -7.441], [-3.172, 0.009, -7.441], [-1.604, 2.77, -7.441], [-3.187, 0.001, -5.521], [0.002, 0.001, -5.521], [-1.593, 2.762, -5.521], [0.002, 1.842, -4.854], [-1.592, -0.919, -4.851], [-3.187, 1.842, -4.851], [0.0, 1.841, -2.917], [-1.594, -0.92, -2.917], [-3.188, 1.841, -2.917], [-3.188, 0.0, -2.277], [0.0, 0.0, -2.277], [-1.594, 2.761, -2.277], [-3.188, 0.0, -0.32], [0.0, 0.0, -0.32], [-1.594, 2.761, -0.32], [0.0, 1.841, 0.32], [-1.594, -0.92, 0.32], [-3.188, 1.841, 0.32], [0.0, 1.841, 2.277], [-1.594, -0.92, 2.277], [-3.188, 1.841, 2.277], [-3.188, 0.0, 2.917], [0.0, 0.0, 2.917], [-1.594, 2.761, 2.917], [-3.19, -0.0, 4.878], [-0.001, -0.002, 4.878], [-1.594, 2.761, 4.878], [-0.001, 1.838, 5.501], [-1.597, -0.92, 5.501], [-3.188, 1.841, 5.501], [-0.003, 1.832, 7.466], [-1.603, -0.919, 7.466], [-3.185, 1.842, 7.466], [-0.003, 5.508, 8.086], [-3.202, 0.005, 8.085], [-1.586, 2.766, 8.085], [-1.541, 2.791, 10.048], [-0.004, 5.452, 10.049], [-3.249, 0.029, 10.048], [-1.788, -0.816, 10.916], [-4.786, -1.144, 10.919], [-3.002, 1.945, 10.915], [-1.6, 0.917, 12.27], [-3.193, 3.677, 12.271], [-1.748, 2.671, 13.62], [-3.045, -0.089, 13.62], [-0.005, 0.167, 13.622], [-0.005, 1.86, 14.717], [-1.578, -0.936, 14.716], [-3.214, 1.825, 14.715], [-3.194, -1.846, 16.061], [-0.006, 3.677, 15.974], [-1.599, 0.914, 16.061], [-1.604, 2.753, 17.22], [-3.189, -0.008, 17.22], [-0.005, -0.001, 17.219], [-0.005, 1.842, 18.442], [-1.594, -0.931, 18.442], [-3.2, 1.83, 18.442], [-3.195, -1.848, 19.706], [-0.006, 3.675, 19.703], [-1.6, 0.913, 19.706]]}, "structure_relaxed_in_r2scan": {"lattice_angstrom": [[0.0, 5.523, 0.0], [-4.783, -2.761, 0.0], [-0.004, -1.843, 35.838]], "species": ["Ti", "Ti", "Ti", "C", "C", "C", "Ti", "Ti", "Ti", "N", "N", "N", "Ti", "Ga", "Ga", "N", "N", "N", "Ga", "Ga", "Ga", "N", "N", "N", "Ga", "Ga", "Ga", "N", "N", "N", "Ga", "Ga", "Ga", "N", "N", "N", "Ga", "Ga", "Ga", "N", "N", "N", "Ga", "Ga", "Ga", "N", "N", "N", "Ga", "Ga", "Ga", "N", "N", "N", "Ga", "Ga", "Ga", "N", "N", "N", "Ti", "Ti", "Ti", "C", "C", "Ti", "Ti", "Ti", "C", "C", "C", "Ti", "Ti", "Ti", "C", "C", "C", "Ti", "Ti", "Ti", "C", "C", "C"], "cartesian_positions_angstrom": [[-4.78, -0.919, -15.114], [-3.184, 1.839, -15.082], [-1.593, 4.601, -15.082], [-3.17, 3.671, -13.693], [-1.607, 0.909, -13.695], [-4.779, 0.939, -13.695], [-3.246, -0.035, -12.742], [-4.78, -2.693, -12.744], [-1.531, 2.725, -12.744], [-3.149, 0.022, -10.674], [-1.63, 2.782, -10.674], [-4.781, 2.717, -10.674], [-4.781, -0.921, -10.241], [-1.593, -0.921, -10.025], [-3.187, 1.841, -10.025], [-4.782, -0.92, -8.159], [-3.188, 1.841, -8.085], [-1.594, 4.602, -8.086], [-4.782, 2.774, -7.46], [-3.2, -0.007, -7.46], [-1.582, 2.754, -7.46], [-3.19, -0.001, -5.512], [0.0, 0.002, -5.512], [-1.591, 2.76, -5.512], [0.0, 1.841, -4.862], [-1.594, -0.921, -4.866], [-3.188, 1.841, -4.866], [0.0, 1.841, -2.917], [-1.594, -0.92, -2.917], [-3.188, 1.841, -2.917], [-3.188, 0.0, -2.277], [0.0, 0.0, -2.277], [-1.594, 2.761, -2.277], [-3.188, 0.0, -0.32], [0.0, 0.0, -0.32], [-1.594, 2.761, -0.32], [0.0, 1.841, 0.32], [-1.594, -0.92, 0.32], [-3.188, 1.841, 0.32], [0.0, 1.841, 2.277], [-1.594, -0.92, 2.277], [-3.188, 1.841, 2.277], [-3.188, 0.0, 2.917], [0.0, 0.0, 2.917], [-1.594, 2.761, 2.917], [-3.19, 0.0, 4.864], [-0.001, -0.002, 4.864], [-1.594, 2.762, 4.864], [-0.001, 1.838, 5.507], [-1.597, -0.92, 5.507], [-3.188, 1.841, 5.507], [-0.001, 1.834, 7.454], [-1.601, -0.918, 7.454], [-3.184, 1.843, 7.454], [-0.001, 5.51, 8.098], [-3.199, 0.005, 8.098], [-1.586, 2.766, 8.098], [-1.544, 2.79, 10.032], [-0.002, 5.46, 10.032], [-3.243, 0.029, 10.033], [-1.776, -0.819, 10.912], [-4.785, -1.131, 10.913], [-3.01, 1.943, 10.913], [-1.596, 0.919, 12.23], [-3.192, 3.68, 12.231], [-1.724, 2.684, 13.568], [-3.063, -0.077, 13.568], [-0.001, 0.145, 13.567], [-0.002, 1.85, 14.664], [-1.587, -0.929, 14.665], [-3.202, 1.832, 14.663], [-3.191, -1.844, 15.998], [-0.002, 3.679, 15.936], [-1.596, 0.916, 15.998], [-1.599, 2.757, 17.147], [-3.189, -0.004, 17.147], [-0.003, -0.0, 17.145], [-0.002, 1.846, 18.368], [-1.592, -0.928, 18.368], [-3.194, 1.834, 18.369], [-3.192, -1.845, 19.618], [-0.002, 3.68, 19.612], [-1.594, 0.916, 19.62]]}}], "notes_on_the_results": {"notes": ["in cell 1 the two interfaces together hold much more N than the semiconductor's formula gives, as the search could add and remove atoms; a real contact with less N to draw on could have another barrier", "a negative interface energy may mean that the two crystals gain by reacting, or may come from where a free chemical potential was put in its range. The barrier is that of the arrangements found, and another search could give a different one", "the search could add or remove atoms at the chemical potentials given, as if from a reservoir, and the interface energy includes what that gained; had the two crystals been their only source, with pure elements left over, the same cells would give 0.95 J/m², or less if those elements reacted in turn"]}, "run_times": ["structure search with the learned potential PET-MAD, 2 runs (83 to 192 atoms): 403 to 913 s each on 16 vCPUs (AMD EPYC).", "r²SCAN relaxation in our DFT code (83 atoms): 132 s on 16 vCPUs (AMD EPYC).", "r²SCAN single point in our DFT code (83 atoms): 232 s on 16 vCPUs (AMD EPYC)."]}